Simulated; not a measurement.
{"formula": "La3CoO6", "space_group": "Cmc2_1", "property": "surface energy and band edges", "of": {"face": "(0 1 0)", "termination": "2 O, with O at 0.42 Å beneath it as cut"}, "method": {"name": "r²SCAN+U (U = 2.3 eV on Co) on a slab", "program": "dft"}, "notes": ["The cut breaks 22.4 La–O (2.38 to 2.83 Å) bonds per nm², for the two new faces together.", "In the slab, the orbitals that have a U started from the crystal's own filling. The free atoms were slightly shaken. The outer ions' other fillings weren't searched, and one may lie lower.", "The slab is bare and stoichiometric. A learned potential (PET-OMat) chose its cut and starting positions, from which r²SCAN+U relaxed it.", "The remaining notes are on the crystal's structure and ground state.", "In our tests on oxides, the gap in r²SCAN with a U missed measured ones by 0.5 eV on average, and was about as often too wide as too narrow.", "r²SCAN+U can choose the wrong magnetic order, or give one to a crystal that really has none."], "caution": "Some of these results are doubtful; see the notes after them.", "values": {"surface_energy_J_per_m2": null, "ionisation_energy_eV": null, "electron_affinity_eV": null}, "structure": {"cell": {"a": 9.418, "b": 11.808, "c": 5.691}, "sites": [["La", "4a", 0, 0.1055, 0], ["La", "8b", 0.1972, 0.3898, 0.0411], ["Co", "4a", 0, 0.3144, 0.5754], ["O", "4a", 0, 0.2847, 0.2601], ["O", "4a", 0, 0.4524, 0.7223], ["O", "8b", 0.1514, 0.2403, 0.7472], ["O", "8b", 0.1593, 0.012, 0.2746]], "relaxed_in": "r²SCAN+U (U = 2.3 eV on Co)", "starting_structure": "a calculated one from the Open Quantum Materials Database", "slab": {"atoms": 40, "thickness_A": 11.8, "surface_cell": {"a": 5.69, "b": 9.42, "gamma": 90.0}}}, "ground_state": {"method": "r²SCAN+U", "program": "dft", "energy_above_hull_meV_per_atom": 9, "magnetic_order": "ferromagnetic"}, "notes_on_the_results": {"notes": ["Those differ slightly, which adds to the error of any difference between the runs, and can by itself fail a check.", "The slab, or the cell that it's set against, may not have kept the crystal's state of spins and orbitals. So its figures are unreliable, and none is given as a value."], "on_the_method": {"known_error": "None applies, since it gives no value."}}, "run_times": {"this_property": ["The learned potential PET-OMat, first guess at the structure, which DFT may not use (20 atoms): 9 s on 4 vCPUs (AMD EPYC).", "The learned potential PET-OMat, screening and relaxations of candidate slabs, 4 runs: from 59 s (at most 96 atoms, 1 face) to 7.0 min (at most 96 atoms, 12 faces) on 16 vCPUs (AMD EPYC), summing to 13 min.", "r²SCAN+U relaxation in a fixed cell, 6 runs (spin-polarised): from 38 s (20 atoms, 60 k-points, 5 steps) to 3.0 min (40 atoms, 6 k-points, cell with vacuum, 16 steps) on 16 vCPUs (AMD EPYC), summing to 12 min.", "r²SCAN+U single point, 3 runs (20 atoms, spin-polarised): from 50 s (48 k-points) to 59 s (60 k-points) on 4 vCPUs (AMD EPYC), summing to 2.7 min.", "r²SCAN+U single point, 5 runs (spin-polarised, cell with vacuum): from 25 s (40 atoms, 6 k-points) to 98 s (60 atoms, 12 k-points) on 16 vCPUs (AMD EPYC), summing to 4.8 min.", "r²SCAN+U single point with band energies (60 atoms, 12 k-points, bands at 29 k-points, spin-polarised, cell with vacuum): 4.5 min on 16 vCPUs (AMD EPYC).", "r²SCAN+U single point with band energies (20 atoms, 36 k-points, bands at 1 k-point, spin-polarised): 41 s on 4 vCPUs (AMD EPYC).", "HSE06 single point with band energies (20 atoms, 36 k-points, bands at 3 k-points, spin-polarised): 77 s on 16 vCPUs (AMD EPYC).", "HSE06 single point (40 atoms, 6 k-points, spin-polarised, cell with vacuum): 70 min on 16 vCPUs (AMD EPYC).", "r²SCAN+U single point, with its SCF unconverged, 3 runs (120 atoms, 6 k-points, spin-polarised, cell with vacuum): 51 to 63 min each on 32 vCPUs (AMD EPYC), summing to 2.8 h.", "r²SCAN+U single point, out of memory, 3 runs (120 atoms, spin-polarised, cell with vacuum): from 13 s (6 k-points) to 80 s (32 k-points) on 32 vCPUs, summing to 1.8 min.", "r²SCAN+U single point (120 atoms, 6 k-points, spin-polarised, cell with vacuum): 42 min on 32 vCPUs (AMD EPYC).", "Together these used 142 vCPU-hours.", "These runs were for 5 cuts of its faces together."]}}